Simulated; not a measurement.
{"formula": "Mg2OSe", "space_group": "Pmmn", "property": "point defect", "of": {"defect": "N on Se's site"}, "method": {"name": "HSE06 supercell at one k-point, with the atoms held where r²SCAN left them after a search in PBEsol, and corrected for its size", "program": "VASP 6.6.1, with our DFT code for the band gap and the permittivities, and pydefect 0.10.1 for the correction", "known_error": "Only two deep acceptors' levels were checked, which were 0.06 and 0.13 eV deeper than measured; it binds localised holes less deeply than our study in r²SCAN, by up to 2 eV in the widest gaps."}, "notes": ["Charges from +1 to −1 were calculated, in a supercell of 64 atoms whose images lie 10.9 Å apart. There, at one mean-value k-point, away from Γ, VASP relaxed eight defect structures with PBEsol, and then, with r²SCAN, the best at each charge that the defect held. A relaxation stops, often at its first step in the second functional, once it is predicted to gain under 4 meV more in the first or 8 meV in the second, and that gain is counted. One that runs out of steps may have up to 50 meV left. The size correction (after Kumagai and Oba) uses a static permittivity of 12.6 to 15.2 by axis.", "Only the nearest neighbours are listed, so longer bonds may be left out.", "The remaining notes are on the crystal's structure and ground state.", "The gap in r²SCAN is typically 20 to 30% too narrow, by our tests."], "caution": "Some of these results are doubtful; see the notes after them.", "values": {"host_band_gap_eV": 3.57, "stable_charges": [0, -1], "further_charges_may_be_stable": true, "transition_levels": [{"charges": "0/-1", "above_valence_band_eV": 0.64, "below_conduction_band_eV": 2.93}]}, "structure": {"origin_choice": 2, "cell": {"a": 3.684, "b": 4.047, "c": 8.092}, "sites": [["Mg", "2a", 0.25, 0.25, 0.1697], ["Mg", "2b", 0.25, 0.75, 0.4538], ["O", "2a", 0.25, 0.25, 0.4237], ["Se", "2a", 0.25, 0.25, 0.8339]], "relaxed_in": "r²SCAN", "starting_structure": "a calculated one from the Alexandria database"}, "ground_state": {"method": "r²SCAN", "program": "our DFT code", "energy_above_hull_meV_per_atom": 71, "magnetic_order": "none"}, "notes_on_the_results": {"notes": ["VASP then ran HSE06 on two of the defect's structures and on the perfect cell, with the atoms held. Those are the states that were stable in r²SCAN or might become so, and the hybrid hasn't tested any other charge. The valence-band top is the perfect cell's highest level, moved by r²SCAN's step from its k-point to the true top, and the gap of 3.6 eV is HSE06's by our DFT code.", "As the Fermi level rises through the gap, the defect's charge goes from 0 to −1. (0/−1) lies 0.64 eV above the valence-band top and 2.93 eV below the conduction-band bottom. No positive state was found to be stable in the gap (but no starting structure put a second hole into the first one's distortion).", "Counting from the valence-band top, the study from r²SCAN's energies, in the same gap, has (0/−1) at 0.84 eV. That study's energy at a charge of 0 isn't plain r²SCAN's, whose self-interaction tends to spread a carrier. The trapped hole's energy is taken from its orbital, as calculated in the same structure without that carrier.", "At a charge of −1, it has 5 Mg at 2.19 to 2.23 Å, where Se had 7 Mg at 2.72 to 2.97 Å (of which 2 Mg are now 3.29 Å away). At a charge of 0, with one unpaired electron and 84% of the atoms' spin on one N, it has 7 Mg at 2.29 to 3.12 Å, where Se had 7 Mg at 2.72 to 2.97 Å.", "With self-interaction taken out, the study in r²SCAN traps a hole 0.84 eV from the valence-band top, at a charge of 0. Methods can differ by half an eV or more on such a carrier, even on one structure.", "HSE06 often makes so wide a gap too narrow, by a few tenths of an eV or, in the widest, by over 2 eV, so levels may lie further from one edge or both than is given, and one just inside the true gap may be missed."]}, "run_times": {"this_property": ["Our DFT code, r²SCAN single point (8 atoms, 72 k-points): 5 s on 4 vCPUs (Intel Xeon 6975P-C).", "Our DFT code, HSE06 single point with band energies (8 atoms, 75 k-points, bands at 3 k-points): 28 s on 16 vCPUs (Intel Xeon).", "Our DFT code, r²SCAN single point with band energies (8 atoms, 160 k-points, bands at 4 k-points): 5 s on 4 vCPUs (AMD EPYC 9R45).", "Our DFT code, r²SCAN DFPT Γ-point phonons, permittivity and Born charges with their ground state (8 atoms, 72 k-points, 500-point k-mesh for the density and further k-points of its own for the field's response): 26 s on 16 vCPUs (AMD EPYC).", "pydefect, finite-size charge corrections, 15 runs: 2 to 3 s each on 4 vCPUs (AMD EPYC), summing to 36 s.", "Its runs, timed or not, include those on the perfect crystal, and the semilocal search for the defect's structures."]}}